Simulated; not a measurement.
{"reaction": "SiH4 + H2S → SiH3(SH) + H2", "what": "Exchange of H in silane with H2S, in the gas", "ligands": {"SH": "sulfanyl"}, "about": "Each species is calculated as one uncharged molecule in vacuum, in its lowest form found, whatever its form in a real solid, liquid or vapour. Molecules are chosen to fill series, and some have never been made.", "series": ["Exchange of H in MH4 with H2S, in the gas", "Exchange of X in SiX4 with H2S, in the gas", "Exchange of H in SiH4 with a co-reactant, in the gas"], "method": {"program": "The DFT code, in Gaussian basis sets, with all electrons and scalar relativity (X2C).", "structures": "Shapes, conformers and spins were searched with the learned potential OrbMol-v2. The lowest few of each spin were then relaxed in PBE0-D3(BJ), which also gave the harmonic vibrations. That used x2c-TZVPPall on C and H, and the energies' basis on other atoms.", "energies": "Single points on those structures, each with a search for lower electronic states, in x2c-TZVPPall (quadruple zeta from K on) with added diffuse functions, and with no counterpoise correction. Open shells are unrestricted, and so is a singlet where that lowers it. Each species has the spin that is lowest in ωB97M-V, which is the main method. ωB97M(2) is a double hybrid.", "CCSD(T)": "On restricted Hartree–Fock orbitals, in x2c-TZVPPall, plus MP2's change on going to x2c-QZVPPall with added diffuse functions. Hf to Hg instead have cc-pwCVTZ-PP and cc-pwCVQZ-PP, with core potentials. The valence is correlated, with any shells just under it, and the rest is frozen. It isn't extrapolated to a complete basis.", "thermal_terms": "An ideal gas at 1 bar, of rigid rotors with PBE0-D3(BJ)'s unscaled harmonic vibrations. The entropy of modes under about 100 cm⁻¹ is damped by Grimme's formula. Only one conformer counts, so entropies and free energies of floppy molecules are rough. All the methods share these terms, and the spin–orbit shift.", "charges_and_bond_orders": "Intrinsic charges and spin populations come from the DFT code's own form of intrinsic atomic orbitals, and bond orders are Wiberg–Mayer indices in similar orbitals.", "spin_orbit_coupling": "Only degenerate radicals' first-order lowering is counted, from their PBE0 orbitals, or for a free atom from the DFT code's built-in PBE atom."}, "check_against_measurements": "This reaction counts as unchecked, as the check had too few cases like it. On 30 measured exchange enthalpies (nearly all the mean, per ligand, of replacing all of a centre's halides, methyls or hydrides with HF or water), ωB97M-V is off by a mean of 5 kJ/mol (11%), and passes the marks that were set beforehand.", "check_of_the_search": "Of 139 random reactions that were searched again, with 2.5 times the effort and other random starts, 0 of 263 species and 2 of 32 saddles came out over 4 kJ/mol lower. The largest fall in a barrier was 41 kJ/mol (13%). The reaction enthalpies moved by a mean of 0.1 kJ/mol (0.04%). That leaves out 1 whose repeat hadn't ended.", "products_less_reactants": {"enthalpy_at_298_K_kJ_per_mol": {"ωB97M-V": -35.4, "PBE0-D3(BJ)": -38.3, "r²SCAN-D4": -41.3, "ωB97M(2)": -34.5, "CCSD(T)": -35.5}, "agreement": "The 5 values agree on its sign. They span 7 kJ/mol, or 19% of ωB97M-V's.", "its_parts_kJ_per_mol": {"ωB97M-V electronic energy": -31.3, "spin–orbit shift": 0.0, "PBE0-D3(BJ) zero-point energy": -5.8, "heating to 298 K": 1.6}, "PBE0-D3(BJ)_entropy_at_298_K_J_per_mol_K": -7, "ωB97M-V_Gibbs_energy_at_1_bar_kJ_per_mol": {"298 K": -33, "500 K": -33, "700 K": -33}, "D3(BJ)_dispersion's_part_of_PBE0's_value_kJ_per_mol": -3.6}, "barrier": {"path": "One step, in the reactant's spin, in which one molecule of the co-reactant binds to the centre, and passes a hydrogen to the leaving ligand's donor atom. No other mechanism was searched, and one may be faster. Any complex of the two reactants isn't calculated here. Where a Lewis acid meets a base such as NH3 or H2O, the barrier from their complex can be higher by 100 kJ/mol or more.", "search": "It's the lowest found in 16 tries with the learned potential OrbMol-v2, refined in PBE0-D3(BJ). It was followed downhill to both sides in PBE0-D3(BJ) too.", "check_against_measurements": "This kind of step is unchecked, as the check had no such case. A check on 9 measured activation energies (of β-hydride elimination from alkyls of B, Al and Ga, and of the decay of SiH4, Si2H6 and GeH4) missed its marks, as only 5 gave a saddle in PBE0. With ωB97M-V added for such saddles, 9 of the same cases give one, and ωB97M-V is off by a mean of 10 kJ/mol (6.3%), and most on Si2H6, whose saddle lies under its products. Its changes between like molecules are 83% off, and too few are clear for a verdict.", "from_the_separate_reactants_to_the_saddle_without_tunnelling": {"enthalpy_at_298_K_kJ_per_mol": {"ωB97M-V": 205.2, "PBE0-D3(BJ)": 179.3, "r²SCAN-D4": 177.1, "ωB97M(2)": 213.3, "CCSD(T)": 211.6}, "agreement": "The 5 values agree on its sign. They span 36 kJ/mol, or 18% of ωB97M-V's.", "its_parts_kJ_per_mol": {"ωB97M-V electronic energy": 209.0, "spin–orbit shift": 0.0, "PBE0-D3(BJ) zero-point energy": 1.7, "heating to 298 K": -5.6}, "PBE0-D3(BJ)_entropy_at_298_K_J_per_mol_K": -120, "ωB97M-V_Gibbs_energy_at_1_bar_kJ_per_mol": {"298 K": 241, "500 K": 265, "700 K": 289}, "D3(BJ)_dispersion's_part_of_PBE0's_value_kJ_per_mol": -7.3}, "saddle_in_PBE0-D3(BJ)": {"imaginary_wavenumber_cm⁻¹": 1272, "breaking": [{"bond": "S–H", "length_Å": 1.686, "order": 0.39}, {"bond": "Si–H", "length_Å": 1.705, "order": 0.37}], "forming": [{"bond": "H–H", "length_Å": 0.986, "order": 0.37}, {"bond": "Si–S", "length_Å": 2.51, "order": 0.45}], "moving_hydrogen's_intrinsic_charge_e": 0.14, "centre's_intrinsic_charge_e": 0.62, "atoms_Å": "Si 0.000 0.000 0.000; H -1.376 -0.498 0.192; H 0.660 0.180 1.333; H 0.924 -0.959 -0.663; H -0.311 1.666 0.191; S -0.545 0.872 -2.289; H -0.483 1.618 -0.779; H 0.713 1.285 -2.514"}}, "rates": {"method": "Transition-state theory for this one path, with no tunnelling or recrossing, for a free precursor molecule in 100 Pa of the co-reactant. It's capped where the step or its reverse would outrun the collisions of hard spheres 5 Å across. Where the two bind by over about 90 kJ/mol, most of the precursor can be held as their complex, and reacts more slowly than this. It's the forward rate alone, in the high-pressure limit, so a small molecule at a reactor's pressure can be far slower, and a surface far faster. The rates aren't checked against measurements, and an error of 10 kJ/mol changes one 8-fold at 300 °C. The methods share their entropies, whose error can be tenfold too, and isn't in the spread.", "200 °C": {"log10_of_the_rate_per_s": {"ωB97M-V": -18.9, "PBE0-D3(BJ)": -16.1, "r²SCAN-D4": -15.8, "ωB97M(2)": -19.8, "CCSD(T)": -19.6}, "spread_across_methods_in_powers_of_ten": 4.0, "in_ωB97M-V": {"set_by": "the saddle", "ΔH_kJ_per_mol": 205, "log10_of_the_prefactor_of_exp(−ΔH/RT)_per_s": 3.8}}, "300 °C": {"log10_of_the_rate_per_s": {"ωB97M-V": -14.9, "PBE0-D3(BJ)": -12.5, "r²SCAN-D4": -12.3, "ωB97M(2)": -15.6, "CCSD(T)": -15.5}, "spread_across_methods_in_powers_of_ten": 3.3, "in_ωB97M-V": {"set_by": "the saddle", "ΔH_kJ_per_mol": 206, "log10_of_the_prefactor_of_exp(−ΔH/RT)_per_s": 3.9}}, "400 °C": {"log10_of_the_rate_per_s": {"ωB97M-V": -12.0, "PBE0-D3(BJ)": -10.0, "r²SCAN-D4": -9.8, "ωB97M(2)": -12.6, "CCSD(T)": -12.5}, "spread_across_methods_in_powers_of_ten": 2.8, "in_ωB97M-V": {"set_by": "the saddle", "ΔH_kJ_per_mol": 207, "log10_of_the_prefactor_of_exp(−ΔH/RT)_per_s": 4.1}}}, "species": [{"species": "SiH4", "name": "silane", "formula": "H4Si", "spin": "singlet", "starts_relaxed": {"by the learned potential": 16, "by DFT, until clearly higher": 3}, "in_PBE0-D3(BJ)": {"bonds_to_the_centre": [{"ligand": "H", "count": 4, "distances_Å": {"Si–H": 1.484}, "bond_order": 0.98, "relaxed_force_constant_N_per_m": 286, "ligand's_intrinsic_charge_e": -0.11}], "angles_degrees": {"H–Si–H": [109]}, "centre's_charge_e": {"intrinsic": 0.46, "Bader": 2.68}, "dipole_moment_D": 0.0, "highest_filled_level_eV": -9.85, "orbital_gap_eV": 9.75, "zero_point_energy_kJ_per_mol": 81.3, "entropy_at_298_K_J_per_mol_K": 205, "strongest_harmonic_infrared_bands_[cm⁻¹,km/mol]": [[904, 364], [2238, 315]], "atoms_Å": "Si 0.000 0.000 0.000; H -0.189 -1.051 -1.030; H -1.316 0.583 0.359; H 0.622 -0.597 1.207; H 0.883 1.065 -0.537"}}, {"species": "H2S", "name": "hydrogen sulfide", "formula": "H2S", "smiles": "S", "spin": "singlet"}, {"species": "SiH3(SH)", "name": "(sulfanyl)silane", "formula": "H4SSi", "spin": "singlet", "starts_relaxed": {"by the learned potential": 24, "by DFT, until clearly higher": 3}, "in_PBE0-D3(BJ)": {"bonds_to_the_centre": [{"ligand": "H", "count": 3, "distances_Å": {"Si–H": 1.481}, "bond_order": 0.96, "relaxed_force_constant_N_per_m": 289, "ligand's_intrinsic_charge_e": -0.11}, {"ligand": "SH", "count": 1, "distances_Å": {"Si–S": 2.139}, "bond_order": 1.0, "relaxed_force_constant_N_per_m": 243, "ligand's_intrinsic_charge_e": -0.22}], "angles_degrees": {"H–Si–H": [109, 110], "H–Si–S": [105, 112]}, "centre's_charge_e": {"intrinsic": 0.58, "Bader": 2.69}, "dipole_moment_D": 1.0, "highest_filled_level_eV": -7.53, "orbital_gap_eV": 7.09, "zero_point_energy_kJ_per_mol": 89.0, "entropy_at_298_K_J_per_mol_K": 273, "strongest_harmonic_infrared_bands_[cm⁻¹,km/mol]": [[921, 239], [930, 45], [958, 66], [2225, 173], [2246, 80]], "atoms_Å": "Si 0.000 0.000 0.000; H -0.327 1.281 -0.668; H 0.162 0.217 1.459; H 1.264 -0.550 -0.549; S -1.661 -1.279 -0.423; H -1.165 -2.329 0.250"}}, {"species": "H2", "name": "hydrogen", "formula": "H2", "smiles": "[H][H]", "spin": "singlet"}], "run_times": ["search over shapes, conformers and spins, with the learned potential OrbMol-v2, 4 runs (2 to 6 atoms): 9 to 17 s each on 4 vCPUs (AMD EPYC).", "PBE0-D3(BJ) relaxations and vibrations, in the DFT code, 4 runs (2 to 6 atoms): 3 to 33 s each on 4 vCPUs (AMD EPYC).", "single points in four functionals, with PBE0's charges and bond orders, in the DFT code, 5 runs (2 to 8 atoms): 10 to 39 s each on 4 vCPUs (AMD EPYC).", "CCSD(T) in a triple-zeta basis, and MP2 in a quadruple-zeta one, in the DFT code, 4 runs (2 to 6 atoms): 3 to 13 s each on 4 vCPUs (AMD EPYC).", "search for the saddle point, with the learned potential OrbMol-v2 (8 atoms): 84 s on 4 vCPUs (AMD EPYC).", "PBE0-D3(BJ) saddle search and vibrations, in the DFT code (8 atoms): 83 s on 4 vCPUs (AMD EPYC).", "CCSD(T) in a triple-zeta basis, and MP2 in a quadruple-zeta one, in the DFT code (8 atoms): 13 s on 8 vCPUs (AMD EPYC)."]}